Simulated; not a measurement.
{"formula": "EuSnSbO6", "space_group": "P312", "property": "lattice thermal conductivity", "of": {"temperature_K": 600}, "method": {"name": "the phonons' Boltzmann equation with three-phonon, four-phonon and isotope scattering but none by spins, and wave-like tunnelling between branches, on forces from r²SCAN", "program": "The DFT code, phono3py 4.13 and FourPhonon 1.3, with our own scripts for the force constants", "known_error": "In our test of r²SCAN near 300 K on 44 crystals that are bonded in three dimensions, it lay typically 13% above single crystals' measured values and 50% above polycrystals', and one in ten was off by a factor of 2. None of those was a metal or a magnet, or held hydrogen."}, "notes": ["The crystal is taken as perfectly ordered, and any mixing of its elements on one kind of site, as in a solid solution, would usually lower the conductivity, and greatly if their masses differ widely.", "The conductivity is a mean over directions, for the perfect lattice as it is at 0 K, whether or not that survives to this temperature.", "The force constants were fitted to the forces in 158 randomly displaced supercells, with Born charges found by perturbation theory with PBEsol+U, on the crystal as relaxed in that, with a U of 8.8 eV on Eu.", "The forces are those of the ferromagnetic state that was calculated, at 0 K. Heat that the spins carry is left out, and so is their scattering of phonons. That scattering would lower the lattice's part, above all where the spins are disordered. In our test at 300 K, MnF₂, MnO and MnTe, and NiO and Fe₂O₃ with a U, came out at 0.7 to 1.4 times their measured conductivities, but Cr₂O₃ at 3.4 times.", "The strongest bonds set the cubic forces' share, which says little of a loosely held atom.", "The carriers' medians are weighted by the heat that each mode carries, and that of the free path needn't be the product of the other two. These medians follow whichever modes still carry the heat, so more scattering can raise them.", "Branches are counted from the lowest at each wavevector.", "The phonons' mesh has 1,331 wavevectors, and a listed mode's share of the heat is that of all its equivalent wavevectors together. The modes nearest Γ also stand for the longer waves that the mesh misses, so their shares, and those of the lowest frequencies, depend on the mesh.", "Tunnelling between branches is in the conductivity, and is left out of the shares of the heat and of the medians.", "The heat capacity and the diffusivity too are the vibrations' alone.", "Wavevectors q are in the reciprocal axes of the conventional cell.", "The values leave out spin–orbit coupling.", "The remaining notes are on the crystal's structure and ground state.", "r²SCAN puts Eu's filled 4f levels too high, which narrows the gap of a compound of divalent Eu or closes it, and its volume can be 5% too small. It also binds trivalent Eu too weakly, by about 0.6 eV for each Eu atom beyond its usual error, in our test against measurement.", "Beside the open 4f shell of trivalent Ce, Eu or Yb, the gap in r²SCAN usually opens at the 4f levels, and was 4 to 8 times too narrow in our tests on five oxides.", "r²SCAN can choose the wrong magnetic order, or give one to a crystal that really has none."], "caution": "The crystal's structure or ground state is in some doubt; see the notes after the results.", "structure": {"cell": {"a": 5.314, "c": 4.981}, "sites": [["Eu", "1a", 0, 0, 0], ["Sn", "1d", "1/3", "2/3", 0.5], ["Sb", "1f", "2/3", "1/3", 0.5], ["O", "6l", 0.3659, 0.0105, 0.2788]], "relaxed_in": "r²SCAN", "starting_structure": "a calculated one, made by putting other elements into a structure from the Materials Project or the Crystallography Open Database and relaxing it with the learned potential PET-OMat"}, "values": {"conductivity_W_per_m_K": 4.5, "conductivity_by_axis_W_per_m_K": {"a": 4.8, "b": 4.8, "c": 3.7}, "isotopically_pure_conductivity_W_per_m_K": 4.5, "conductivity_in_100_nm_grains_W_per_m_K": 3.6, "conductivity_by_axis_within_one_100_nm_grain_W_per_m_K": {"a": 3.9, "b": 3.9, "c": 3.0}, "frequency_below_which_heat_is_carried_in_100_nm_grains_cm-1": {"50%": 80, "90%": 279}, "percent_of_heat_by_the_lowest_three_branches_in_100_nm_grains": 72, "lattice_thermal_diffusivity_mm2_per_s": 1.6, "isochoric_heat_capacity_MJ_per_m3_K": 2.84, "heat_carriers": {"median_free_path_nm": 17, "median_speed_km_per_s": 2.7, "median_lifetime_ps": 5.8, "percent_of_heat_capacity_that_carries_half_the_heat": 1.6}, "frequency_below_which_heat_is_carried_cm-1": {"50%": 70, "90%": 227}, "percent_of_heat_by_frequency_cm-1": {"0 to 50": 27, "50 to 100": 46, "100 to 150": 11, "150 to 200": 5, "200 to 250": 2, "250 to 300": 3, "300 to 350": 2, "over 350": 5}, "percent_of_heat_by_branch": {"1": 23, "2": 25, "3": 30, "4": 2, "5": 2, "6": 1, "7 to 27": 17}, "modes_that_carry_the_most_heat": [{"branch": 3, "at": "q = (1/11, 0, 0)", "equivalent_wavevectors": 6, "frequency_cm-1": 41, "speed_km_per_s": 6.2, "lifetime_ps": 22, "percent_of_heat": 5.5}, {"branch": 3, "at": "q = (1/11, 0, 1/11)", "equivalent_wavevectors": 12, "frequency_cm-1": 50, "speed_km_per_s": 5.7, "lifetime_ps": 11, "percent_of_heat": 3.9}, {"branch": 1, "at": "q = (1/11, 0, 1/11)", "equivalent_wavevectors": 12, "frequency_cm-1": 25, "speed_km_per_s": 3.0, "lifetime_ps": 24, "percent_of_heat": 2.5}, {"branch": 2, "at": "q = (1/11, 0, 1/11)", "equivalent_wavevectors": 12, "frequency_cm-1": 26, "speed_km_per_s": 3.0, "lifetime_ps": 24, "percent_of_heat": 2.5}, {"branch": 2, "at": "q = (1/11, 0, 0)", "equivalent_wavevectors": 6, "frequency_cm-1": 23, "speed_km_per_s": 3.4, "lifetime_ps": 26, "percent_of_heat": 1.9}, {"branch": 3, "at": "q = (1/11, 1/11, 0)", "equivalent_wavevectors": 6, "frequency_cm-1": 70, "speed_km_per_s": 5.9, "lifetime_ps": 11, "percent_of_heat": 1.9}, {"branch": 3, "at": "q = (0, 0, 1/11)", "equivalent_wavevectors": 2, "frequency_cm-1": 30, "speed_km_per_s": 4.8, "lifetime_ps": 36, "percent_of_heat": 1.8}, {"branch": 3, "at": "q = (2/11, 0, 1/11)", "equivalent_wavevectors": 12, "frequency_cm-1": 84, "speed_km_per_s": 5.3, "lifetime_ps": 6.4, "percent_of_heat": 1.6}], "heat_capacity_weighted_anharmonic_linewidth_percent_of_frequency": 2.2, "cubic_forces_at_classical_thermal_displacements_percent_of_harmonic": 20, "four_phonon_percent_of_heat_carrying_phonons_scattering": 7, "tunnelling_percent_of_conductivity": 7}, "ground_state": {"method": "r²SCAN", "program": "dft", "energy_above_hull_meV_per_atom": 28, "magnetic_order": "ferromagnetic", "kind_of_order_is_decided_in_this_method": false}, "notes_on_the_results": {"notes": ["The conductivity would be 7% higher without four-phonon scattering, and 1% higher in the relaxation-time approximation.", "Our own correction for the longest sound waves, which phono3py's mesh samples poorly, gives 8% of the conductivity.", "The grains' walls are taken to scatter every phonon. The conductivity in grains includes 0.33 W/(m K) of tunnelling, which was calculated again with the walls' scattering added to the modes' widths. The values by axis within one grain include tunnelling.", "Tunnelling isn't calculated again for the mean values without four-phonon scattering and with one isotope of each element, but is held at 0.33 W/(m K).", "By the fitted force constants, the lowest optical mode at Γ is 130 cm⁻¹, moving the atoms mostly along c, with 45% of its kinetic energy on Sb, 31% on Sn and 16% on O; and the lowest mode of the waves that double the cell, at L, is 46 cm⁻¹, with 57% of its kinetic energy on Eu, 20% on Sn and 14% on Sb. A mode can be low because its atoms are heavy, so these shares needn't show which atom is held most loosely.", "A separate calculation of its harmonic spectrum, by frozen waves, found no imaginary mode at its own wavevectors.", "The remaining notes are on the crystal's structure and ground state.", "Its Eu has a moment of about 6 μB, which marks it as trivalent, or nearly so. The real trivalent ion has no moment in its ground state, since its orbital moment, which is left out here, cancels its spin. r²SCAN also puts its one empty majority-spin 4f level at or just above the Fermi level, which closes any real gap or makes it far too narrow.", "The magnetic order is undecided, since the lowest states are too close to rank with confidence.", "A distortion to a lower symmetry strains the crystal by up to 0.6% and shifts atoms by up to 0.01 Å, which is averaged out in the structure that is given."]}, "run_times": {"this_property": ["Drawing of randomly displaced supercells: 1 s on 4 vCPUs (AMD EPYC).", "r²SCAN single point, 162 runs (spin-polarised): from 8 s (27 atoms, 18 k-points) to 95 s (45 atoms, 30 k-points) on 16 vCPUs, summing to 83 min.", "PBEsol+U single point, 4 runs (9 atoms, spin-polarised): from 11 s (45 k-points, light settings) to 38 s (90 k-points) on 4 vCPUs (Intel Xeon), summing to 89 s.", "PBEsol+U search for the lowest filling of the orbitals, 2 runs (9 atoms, 3×3×3 k-mesh, spin-polarised, light settings): 12 s to 2.3 min each on 4 vCPUs (Intel Xeon).", "PBEsol+U relaxation (9 atoms, 90 k-points, spin-polarised, 7 steps): 58 s on 4 vCPUs (Intel Xeon).", "PBEsol+U relaxation (9 atoms, 300 k-points, spin-polarised, 2 steps): 22 s on 16 vCPUs (Intel Xeon).", "PBEsol+U single point with band energies, 2 runs (9 atoms, 300 k-points, spin-polarised): 8 s (bands at 73 k-points) and 9 s (bands at 153 k-points) on 16 vCPUs (AMD EPYC).", "PBEsol+U single point with band energies (9 atoms, 300 k-points, bands at 17 k-points, spin-polarised): 61 s on 4 vCPUs (Intel Xeon).", "PBEsol+U DFPT permittivity and Born charges with their ground state (9 atoms, 120 k-points, 288-point k-mesh for the field's response in a reduced basis, 576-point k-mesh for the sum of the electric susceptibility, spin-polarised): 4.2 min on 16 vCPUs (Intel Xeon).", "phono3py and FourPhonon, phonon Boltzmann transport with three-phonon scattering and randomly sampled four-phonon processes, after a fit of force constants to given forces (9 atoms, 1,331 three-phonon q-points): 4.0 min on 16 vCPUs (Intel Xeon).", "Together these used 25 vCPU-hours."]}}